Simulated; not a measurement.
{"formula": "BaIr4Se8", "space_group": "C2/m", "property": "spin–orbit splittings at the band edges", "method": {"name": "r²SCAN with spin–orbit coupling", "program": "dft", "known_error": "In our tests on 11 semiconductors with no atom heavier than tellurium, r²SCAN's split-off energies were typically 5% under the measured ones (in Carrier and Wei, arXiv:cond-mat/0403409), while its gaps are usually too narrow, and its spin splittings have had only one test against measurement (Sakano et al., arXiv:1205.3005)."}, "notes": ["The bands, and so the gap, were made self-consistent with spin–orbit coupling, with no atom moved.", "The crystal has an inversion, which with time reversal keeps every level twofold, so no band's spins are split.", "Coordinates of k are in the reciprocal axes of the conventional cell."], "values": {"r²SCAN_gap_without_the_coupling_eV": 1.01, "r²SCAN_gap_with_the_coupling_eV": 0.98, "valence_top_at": "near k = (0.67, 0, 0)", "conduction_bottom_at": "near k = (0.01, 0.36, 0.49)", "valence_spin_splitting_meV": 0, "valence_spin_splitting_coefficient_α_eV_Å": 0, "conduction_spin_splitting_meV": 0, "conduction_spin_splitting_coefficient_α_eV_Å": 0}, "structure": {"cell": {"a": 16.099, "b": 3.817, "c": 11.593, "beta": 128.46}, "sites": [["Ba", "2a", 0, 0, 0], ["Ir", "4i", 0.1333, 0, 0.4651], ["Ir", "4i", 0.3343, 0, 0.1792], ["Se", "4i", 0.0477, 0, 0.7639], ["Se", "4i", 0.2966, 0, 0.932], ["Se", "4i", 0.3341, 0, 0.6503], ["Se", "4i", 0.3936, 0, 0.4283]], "relaxed_in": "r²SCAN", "starting_structure": "a calculated one from the Alexandria database"}, "ground_state": {"method": "r²SCAN", "program": "dft", "energy_above_hull_meV_per_atom": 0, "magnetic_order": "none"}, "notes_on_the_results": {"notes": ["Without the coupling, neither edge is a threefold level that lies clear of the other bands, so no split-off energy is given.", "The remaining notes are on the crystal's structure and ground state.", "At its size, the gap in r²SCAN is typically 20 to 40% too narrow, by our tests, and can be under half the real one."]}, "run_times": {"this_property": ["r²SCAN+SOC single point with band energies (13 atoms, 40 k-points, with a search for the band edges over many further k-points): 24 s on 16 vCPUs (AMD EPYC)."]}}